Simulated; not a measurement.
{"formula": "CaCoTeO5", "space_group": "C2/c", "property": "Bader charges", "method": {"name": "r²SCAN+U (U = 2.3 eV on Co), with Bader's analysis of the density", "program": "our DFT code", "known_error": "In our tests on over 100 crystals, our DFT code's and VASP's mean charges of an element differed by 0.01 e in the median, and by about 0.3 e at most, in perchlorates, where our DFT code's match a calculation with all the electrons."}, "notes": ["A Bader charge is not an oxidation state: in a salt it's usually smaller, and in an alloy it also counts how the atoms share the space.", "Our own script averages the atoms' charges, and gives any maximum of the density on a bond between two like atoms of a non-metal or metalloid to those atoms.", "The values leave out spin–orbit coupling.", "The remaining notes are on the crystal's structure and ground state.", "In our tests on oxides, the gap in r²SCAN with a U missed measured ones by 0.5 eV on average, and was about as often too wide as too narrow.", "r²SCAN+U can choose the wrong magnetic order, or give one to a crystal that really has none."], "values": {"mean_charges_e": {"Ca": 1.66, "Co": 1.37, "Te": 3.45, "O": -1.3}, "mean_basin_volumes_Å3": {"Ca": 12.8, "Co": 11.3, "Te": 8.5, "O": 14.4}}, "structure": {"cell": {"a": 6.667, "b": 9.292, "c": 7.41, "beta": 114.43}, "sites": [["Ca", "4e", 0, 0.33, 0.25], ["Co", "4e", 0, 0.6884, 0.25], ["Te", "4a", 0, 0, 0], ["O", "4e", 0, 0.0708, 0.25], ["O", "8f", 0.097, 0.193, 0.5868], ["O", "8f", 0.198, 0.4559, 0.9195]], "relaxed_in": "r²SCAN+U (U = 2.3 eV on Co)", "starting_structure": "a calculated one from the Alexandria database"}, "ground_state": {"method": "r²SCAN+U", "program": "our DFT code", "energy_above_hull_meV_per_atom": 16, "magnetic_order": "antiferromagnetic"}, "run_times": {"this_property": ["Our DFT code, r²SCAN+U single point with Bader charges (32 atoms, 96 k-points, spin-polarised): 50 s on 16 vCPUs (AMD EPYC)."]}}